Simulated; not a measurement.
{"formula": "AgCuZnSnSe4", "space_group": "I-4", "property": "point defect", "of": {"defect": "Zn on Cu's site"}, "method": {"name": "HSE06 supercell at one k-point, with the atoms held where r²SCAN+rVV10 left them after a search in PBEsol, and corrected for its size", "program": "VASP 6.6.1, with our DFT code for the band gap and the permittivities, and pydefect 0.10.1 for the correction", "known_error": "This sort of defect wasn't checked systematically, but donors' levels deeper than 0.1 eV were 0.3 eV from measured ones on average, and anion vacancies' 0.5 eV."}, "notes": ["Charges from +1 to −1 were calculated, in a supercell of 48 atoms whose images lie 10.8 Å apart. There, at one mean-value k-point, away from Γ, VASP relaxed eight defect structures with PBEsol, and then, with r²SCAN+rVV10, the best at each charge that the defect held. A relaxation stops, often at its first step in the second functional, once it is predicted to gain under 4 meV more in the first or 8 meV in the second, and that gain is counted. One that runs out of steps may have up to 50 meV left. The size correction (after Kumagai and Oba) uses a static permittivity of 12.4 to 12.9 by axis, from our DFT code's perturbation theory with r²SCAN. That functional gives this crystal a direct gap of only 0.13 eV, so the permittivity is a rough one, from a coarse k-mesh that avoids the points of high symmetry.", "A shallow level's depth isn't the hybrid's own, since the model takes its mass and permittivity from the study in r²SCAN.", "The remaining notes are on the crystal's structure and ground state.", "r²SCAN+rVV10 puts Cu's and Ag's filled d levels too high, so such a compound's gap is typically 0.6 to 1.1 eV too narrow, and can close."], "caution": "Some of these results are doubtful; see the notes after them.", "structure": {"cell": {"a": 5.804, "c": 11.531}, "sites": [["Ag", "2a", 0, 0, 0], ["Cu", "2c", 0, 0.5, 0.25], ["Zn", "2b", 0, 0, 0.5], ["Sn", "2d", 0, 0.5, 0.75], ["Se", "8g", 0.2257, 0.2497, 0.3727]], "relaxed_in": "r²SCAN+rVV10", "starting_structure": "a calculated one from the Open Quantum Materials Database"}, "values": {"host_band_gap_eV": 0.79, "stable_charges": [1, 0], "transition_levels": [{"charges": "+1/0", "above_valence_band_eV": 0.79, "below_conduction_band_eV": 0.0, "kind": "shallow donor"}]}, "ground_state": {"method": "r²SCAN+rVV10", "program": "our DFT code", "energy_above_hull_meV_per_atom": 21, "magnetic_order": "none"}, "notes_on_the_results": {"notes": ["VASP then ran HSE06 on two of the defect's structures and on the perfect cell, with the atoms held. Those are the states that were stable in r²SCAN or might become so, and the hybrid hasn't tested any other charge. The valence-band top is the perfect cell's highest level, moved by r²SCAN's step from its k-point to the true top, and the gap of 0.8 eV is HSE06's by our DFT code. These values leave out spin–orbit coupling, which narrows the ground state's gap by 0.04 eV.", "As the Fermi level rises through the gap, the defect's charge goes from +1 to 0. (+1/0) is shallow: no deeper state of its electron was found, and a hydrogen-like model with a calculated band mass of 0.082 free-electron masses binds it by under 0.01 eV. No negative state was found to be stable in the gap.", "Counting from the valence-band top, the study from r²SCAN+rVV10's energies, in the same gap, has (+1/0) shallow, under 0.01 eV from the conduction-band bottom by a hydrogen-like model.", "At a charge of +1, it has 4 Se at 2.48 Å, where Cu had 4 Se at 2.41 Å.", "In HSE06 some of the charge is in a band at a charge of 0, so that state is left out.", "At a charge of −1 the extra electrons spread widely from each of the search's usual starting structures that settled in PBEsol, whose conduction band lies too low. So three distorted starting structures were relaxed again at a k-point where that band lies 0.38 eV higher. None gave a settled structure with those electrons localised in the gap. A DX centre isn't ruled out.", "These further numbers aren't settled. A state at a charge of 0 isn't counted, since some of the charge is in a band. If it is counted, then by HSE06's own states, at +1 and 0, (+1/0) lies 0.53 eV inside the conduction band. The energy of so spread an electron depends on the cell. At its one k-point, the perfect crystal's lowest empty level lies 0.75 eV above the conduction-band bottom, and the electron gains up to 0.11 eV by exchange with itself.", "With so narrow a gap in r²SCAN the bands are far from parabolic, so the band mass is rough, and so is a shallow level's depth. Only the nearest neighbours are listed, so longer bonds may be left out."]}, "run_times": {"this_property": ["Our DFT code, r²SCAN single point, 2 runs (8 atoms): 15 s (200 k-points) and 30 s (4×4×4 k-mesh) on 4 vCPUs.", "Our DFT code, r²SCAN single point with band energies, 4 runs (8 atoms): from 11 s (5×5×5 k-mesh, bands at 4 k-points) to 27 s (128 k-points, bands at 97 k-points) on 4 vCPUs (Intel Xeon 6975P-C), summing to 64 s.", "Our DFT code, HSE06 single point with band energies, 2 runs (8 atoms, 75 k-points): 46 s (bands at 3 k-points) and 68 s (bands at 1 k-point) on 16 vCPUs (AMD EPYC).", "Our DFT code, HSE06 single point (8 atoms, 75 k-points): 39 s on 16 vCPUs (AMD EPYC).", "Our DFT code, r²SCAN DFPT permittivity and Born charges with their ground state (8 atoms, 4×4×4 k-mesh): 11 min on 4 vCPUs (Intel Xeon 6975P-C).", "Our DFT code, r²SCAN DFPT Γ-point phonons with their ground state (8 atoms, 4×4×4 k-mesh): 23 min on 4 vCPUs (AMD EPYC 9R45).", "pydefect, finite-size charge corrections, 8 runs: 2 to 3 s each on 4 vCPUs, summing to 19 s.", "Its runs, timed or not, include those on the perfect crystal, and the semilocal search for the defect's structures."]}}